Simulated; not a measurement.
{"formula": "LuOs3B2", "space_group": "P6/mmm", "property": "Bader charges", "method": {"name": "r²SCAN, with Bader's analysis of the density", "program": "our DFT code", "known_error": "In our tests on over 100 crystals, our DFT code's and VASP's mean charges of an element differed by 0.01 e in the median, and by about 0.3 e at most, in perchlorates, where our DFT code's match a calculation with all the electrons."}, "notes": ["A Bader charge is not an oxidation state: in a salt it's usually smaller, and in an alloy it also counts how the atoms share the space.", "Our own script averages the atoms' charges, and gives any maximum of the density on a bond between two like atoms of a non-metal or metalloid to those atoms.", "Electrons between the atoms, as in an electride, count as an atom's unless the density has a maximum there.", "The values leave out spin–orbit coupling."], "structure": {"cell": {"a": 5.493, "c": 3.009}, "sites": [["Lu", "1a", 0, 0, 0], ["Os", "3g", 0.5, 0, 0.5], ["B", "2c", "1/3", "2/3", 0]], "relaxed_in": "r²SCAN", "starting_structure": "a measured one from the Crystallography Open Database"}, "values": {"mean_charges_e": {"Lu": 1.69, "Os": -0.41, "B": -0.23}, "mean_basin_volumes_Å3": {"Lu": 13.3, "Os": 17.0, "B": 7.2}}, "ground_state": {"method": "r²SCAN", "program": "our DFT code", "energy_above_hull_meV_per_atom": 89, "magnetic_order": "none"}, "run_times": {"this_property": ["Our DFT code, r²SCAN single point with Bader charges (6 atoms, 1,296 k-points): 28 s on 4 vCPUs (AMD EPYC)."]}}